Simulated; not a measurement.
{"reaction": "PH2Et → PH2 + Et", "what": "Loss of Et from ethylphosphine as a radical, in the gas", "ligands": {"Et": "ethyl"}, "about": "Each species is calculated as one uncharged molecule in vacuum, in its lowest form found, whatever its form in a real solid, liquid or vapour. Molecules are chosen to fill series, and some have never been made.", "series": ["Loss of Et from MH2Et as a radical, in the gas", "Loss of X from PH2X as a radical, in the gas", "Loss of Et from PEtZ2 as a radical, in the gas"], "method": {"program": "The DFT code, in Gaussian basis sets, with all electrons and scalar relativity (X2C).", "structures": "Shapes, conformers and spins were searched with the learned potential OrbMol-v2. The lowest few of each spin were then relaxed in PBE0-D3(BJ), which also gave the harmonic vibrations. That used x2c-TZVPPall on C and H, and the energies' basis on other atoms.", "energies": "Single points on those structures, each with a search for lower electronic states, in x2c-TZVPPall (quadruple zeta from K on) with added diffuse functions, and with no counterpoise correction. Open shells are unrestricted, and so is a singlet where that lowers it. Each species has the spin that is lowest in ωB97M-V, which is the main method. ωB97M(2) is a double hybrid.", "CCSD(T)": "On restricted Hartree–Fock orbitals, in x2c-TZVPPall, plus MP2's change on going to x2c-QZVPPall with added diffuse functions. Hf to Hg instead have cc-pwCVTZ-PP and cc-pwCVQZ-PP, with core potentials. The valence is correlated, with any shells just under it, and the rest is frozen. It isn't extrapolated to a complete basis.", "thermal_terms": "An ideal gas at 1 bar, of rigid rotors with PBE0-D3(BJ)'s unscaled harmonic vibrations. The entropy of modes under about 100 cm⁻¹ is damped by Grimme's formula. Only one conformer counts, so entropies and free energies of floppy molecules are rough. All the methods share these terms, and the spin–orbit shift.", "charges_and_bond_orders": "Intrinsic charges and spin populations come from the DFT code's own form of intrinsic atomic orbitals, and bond orders are Wiberg–Mayer indices in similar orbitals.", "spin_orbit_coupling": "Only degenerate radicals' first-order lowering is counted, from their PBE0 orbitals, or for a free atom from the DFT code's built-in PBE atom."}, "check_against_measurements": "On 36 measured main-group bond enthalpies (nearly all to H, halogens or alkyls, and none of them to Ga or In), ωB97M-V is off by a mean of 10 kJ/mol (3.1%), and passes the marks that were set beforehand. Its changes between like molecules are 18% off, and 40 of the 40 clear ones have the right sign. The other methods' mean errors are PBE0-D3(BJ) 4.7% on 39, r²SCAN-D4 5.4% on 39, ωB97M(2) 3.3%, CCSD(T) 3.3% on 38. Cases that the two ωB97M functionals were probably fitted to don't count for those.", "check_of_the_search": "Of 139 random reactions that were searched again, with 2.5 times the effort and other random starts, 0 of 263 species and 2 of 32 saddles came out over 4 kJ/mol lower. The largest fall in a barrier was 41 kJ/mol (13%). The reaction enthalpies moved by a mean of 0.1 kJ/mol (0.04%). That leaves out 1 whose repeat hadn't ended.", "products_less_reactants": {"enthalpy_at_298_K_kJ_per_mol": {"ωB97M-V": 295.2, "PBE0-D3(BJ)": 283.7, "r²SCAN-D4": 264.0, "ωB97M(2)": 298.0, "CCSD(T)": 288.4}, "agreement": "The 5 values agree on its sign. They span 34 kJ/mol, or 12% of ωB97M-V's.", "its_parts_kJ_per_mol": {"ωB97M-V electronic energy": 315.2, "spin–orbit shift": 0.0, "PBE0-D3(BJ) zero-point energy": -27.6, "heating to 298 K": 7.6}, "PBE0-D3(BJ)_entropy_at_298_K_J_per_mol_K": 179, "ωB97M-V_Gibbs_energy_at_1_bar_kJ_per_mol": {"298 K": 242, "500 K": 205, "700 K": 169}, "D3(BJ)_dispersion's_part_of_PBE0's_value_kJ_per_mol": 7.5}, "the_broken_bond_in_PBE0-D3(BJ)": {"ligand": "Et", "distances_Å": {"P–C": 1.852}, "bond_order": 1.0, "relaxed_force_constant_N_per_m": 273, "ligand's_intrinsic_charge_e": -0.13, "ligand's_Bader_charge_e": -0.44, "electronic_energy_to_part_the_unrelaxed_fragments_kJ_per_mol": 337, "their_relaxation_afterwards_kJ_per_mol": {"the rest": 0, "the ligand": -34}}, "ceilings_on_the_rate": {"method": "A rough ceiling, as no path was searched: the equilibrium constant, times the rate at which the two products would rejoin if every collision of hard spheres 5 Å across did so, and at most kT/h. A barrier to rejoining, a change of spin or the need to line up makes the real rate lower, perhaps by powers of ten. It's the forward rate alone, in the high-pressure limit, so a small molecule at a reactor's pressure can be far slower, and a surface far faster. The rates aren't checked against measurements, and an error of 10 kJ/mol changes one 8-fold at 300 °C. The methods share their entropies, whose error can be tenfold too, and isn't in the spread.", "200 °C": {"log10_of_the_rate_per_s": {"ωB97M-V": -13.2, "PBE0-D3(BJ)": -12.0, "r²SCAN-D4": -9.8, "ωB97M(2)": -13.5, "CCSD(T)": -12.5}, "spread_across_methods_in_powers_of_ten": 3.8, "in_ωB97M-V": {"set_by": "the products' parting", "ΔH_kJ_per_mol": 296, "log10_of_the_prefactor_of_exp(−ΔH/RT)_per_s": 19.5}}, "300 °C": {"log10_of_the_rate_per_s": {"ωB97M-V": -7.6, "PBE0-D3(BJ)": -6.5, "r²SCAN-D4": -4.7, "ωB97M(2)": -7.8, "CCSD(T)": -6.9}, "spread_across_methods_in_powers_of_ten": 3.1, "in_ωB97M-V": {"set_by": "the products' parting", "ΔH_kJ_per_mol": 296, "log10_of_the_prefactor_of_exp(−ΔH/RT)_per_s": 19.4}}, "400 °C": {"log10_of_the_rate_per_s": {"ωB97M-V": -3.6, "PBE0-D3(BJ)": -2.7, "r²SCAN-D4": -1.2, "ωB97M(2)": -3.8, "CCSD(T)": -3.1}, "spread_across_methods_in_powers_of_ten": 2.6, "in_ωB97M-V": {"set_by": "the products' parting", "ΔH_kJ_per_mol": 296, "log10_of_the_prefactor_of_exp(−ΔH/RT)_per_s": 19.4}}}, "species": [{"species": "PH2Et", "name": "ethylphosphine", "formula": "C2H7P", "spin": "singlet", "starts_relaxed": {"by the learned potential": 24, "by DFT, until clearly higher": 2}, "in_PBE0-D3(BJ)": {"bonds_to_the_centre": [{"ligand": "H", "count": 2, "distances_Å": {"P–H": 1.422}, "bond_order": 0.98, "relaxed_force_constant_N_per_m": 326, "ligand's_intrinsic_charge_e": -0.02}, {"ligand": "Et", "count": 1, "distances_Å": {"P–C": 1.852}, "bond_order": 1.0, "relaxed_force_constant_N_per_m": 273, "ligand's_intrinsic_charge_e": -0.13}], "angles_degrees": {"C–P–H": [97], "H–P–H": [93]}, "centre's_charge_e": {"intrinsic": 0.17, "Bader": 1.48}, "dipole_moment_D": 1.33, "highest_filled_level_eV": -7.12, "orbital_gap_eV": 6.87, "zero_point_energy_kJ_per_mol": 218.7, "entropy_at_298_K_J_per_mol_K": 289, "strongest_harmonic_infrared_bands_[cm⁻¹,km/mol]": [[1078, 19], [2385, 118], [3040, 31], [3111, 28], [3127, 24]], "atoms_Å": "P 0.000 0.000 0.000; H 0.249 0.892 -1.079; H 1.332 -0.497 -0.011; C -0.036 -1.769 -2.261; C -0.765 -1.363 -0.993; H 0.975 -2.113 -2.037; H -0.559 -2.576 -2.780; H 0.049 -0.926 -2.950; H -0.868 -2.213 -0.313; H -1.786 -1.038 -1.217"}}, {"species": "PH2", "name": "phosphorus dihydride", "formula": "H2P", "spin": "doublet", "⟨S²⟩_in_ωB97M-V": 0.753, "starts_relaxed": {"by the learned potential": 8, "by DFT, until clearly higher": 3}, "in_PBE0-D3(BJ)": {"bonds_to_the_centre": [{"ligand": "H", "count": 2, "distances_Å": {"P–H": 1.423}, "bond_order": 1.0, "relaxed_force_constant_N_per_m": 329, "ligand's_intrinsic_charge_e": 0.01}], "angles_degrees": {"H–P–H": [91]}, "centre's_charge_e": {"intrinsic": -0.02, "Bader": 1.03}, "centre's_intrinsic_spin_population": 1.05, "dipole_moment_D": 0.58, "highest_filled_level_eV": -7.24, "orbital_gap_eV": 4.13, "zero_point_energy_kJ_per_mol": 35.3, "entropy_at_298_K_J_per_mol_K": 213, "strongest_harmonic_infrared_bands_[cm⁻¹,km/mol]": [[1116, 17], [2388, 48], [2398, 57]], "atoms_Å": "P 0.000 0.000 0.000; H -0.328 -0.285 1.355; H 1.155 -0.830 0.067"}}, {"species": "Et", "name": "ethyl radical", "formula": "C2H5", "smiles": "[CH2]C", "spin": "doublet", "⟨S²⟩_in_ωB97M-V": 0.753}], "run_times": ["search over shapes, conformers and spins, with the learned potential OrbMol-v2, 3 runs (3 to 10 atoms): 6 to 20 s each on 4 vCPUs (AMD EPYC, Intel Xeon).", "PBE0-D3(BJ) relaxations and vibrations, in the DFT code, 3 runs (3 to 10 atoms): 12 to 43 s each on 4 vCPUs (AMD EPYC).", "single points in four functionals, with PBE0's charges and bond orders, in the DFT code, 3 runs (3 to 10 atoms): 11 to 39 s each on 4 vCPUs (AMD EPYC).", "CCSD(T) in a triple-zeta basis, and MP2 in a quadruple-zeta one, in the DFT code (10 atoms): 24 s on 8 vCPUs (AMD EPYC).", "CCSD(T) in a triple-zeta basis, and MP2 in a quadruple-zeta one, in the DFT code, 2 runs (3 to 7 atoms): 4 to 9 s each on 4 vCPUs (AMD EPYC).", "PBE0-D3(BJ) single points of the two unrelaxed fragments, in the DFT code (3 atoms): 5 s on 4 vCPUs (Intel Xeon)."]}